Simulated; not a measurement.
{"formula": "CaAu2ZnGa2", "space_group": "P-3m1", "property": "plasma frequency and Fermi velocity", "method": {"name": "r²SCAN", "program": "The DFT code and BoltzTraP2 26.3.1", "known_error": "In our tests on 28 metals, its plasma frequencies missed the measured ones by 13% in the median and were mostly too high, most of all in the magnets Fe and FeSn, at 1.7 and 2.6 times the measured."}, "notes": ["BoltzTraP2 interpolated the bands from 238 irreducible k-points. The sums over the Fermi surface are at 300 K, without spin–orbit coupling. The plasma frequency is Drude's, unscreened. All electrons are taken to have one mean free path λ, which isn't calculated. Correlations that make electrons heavier are left out."], "structure": {"cell": {"a": 4.379, "c": 7.021}, "sites": [["Ca", "1a", 0, 0, 0], ["Au", "2d", "1/3", "2/3", 0.3089], ["Zn", "1b", 0, 0, 0.5], ["Ga", "2d", "1/3", "2/3", 0.7155]], "relaxed_in": "r²SCAN", "starting_structure": "a calculated one from the Alexandria database"}, "values": {"plasma_frequency_eV": 6.31, "rms_fermi_velocity_1e5_m_per_s": 9.7, "resistivity_times_mean_free_path_1e-16_ohm_m2": 12.8, "lowest_plasma_frequency_eV": 3.38, "highest_plasma_frequency_eV": 7.35, "resistivity_times_mean_free_path_along_best_axis_1e-16_ohm_m2": 9.8, "resistivity_times_mean_free_path_along_worst_axis_1e-16_ohm_m2": 33.7}, "ground_state": {"method": "r²SCAN", "program": "dft", "energy_above_hull_meV_per_atom": 47, "magnetic_order": "none"}, "notes_on_the_results": {"notes": ["The plasma frequency is 7.35 eV in the ab plane and 3.38 along c, with a root mean square of 6.31. On their own k-mesh, these sums have 0.31 states per eV and atom at the Fermi level.", "The resistivity times λ is 9.80 × 10⁻¹⁶ Ω m² in the ab plane and 33.7 along c, with a harmonic mean of 12.8."]}, "run_times": {"this_property": ["r²SCAN single point with band energies, 2 runs (6 atoms, 450 k-points): 22 s (bands at 82 k-points) and 33 s (bands at 238 k-points) on 4 vCPUs (Intel Xeon).", "r²SCAN single point with band energies (6 atoms, 450 k-points, bands at 320 k-points): 10 s on 16 vCPUs (AMD EPYC).", "BoltzTraP2, band interpolation and Boltzmann transport, 2 runs (6 atoms, 5 bands): 9 s (82 irreducible k-points) and 10 s (238 irreducible k-points) on 4 vCPUs (AMD EPYC).", "Together these used 7.6 vCPU-minutes."]}}